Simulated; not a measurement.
{"formula": "GeOSe", "space_group": "C2", "property": "Bader charges", "method": {"name": "r²SCAN+rVV10, with Bader's analysis of the density", "program": "our DFT code", "known_error": "In our tests on over 100 crystals, our DFT code's and VASP's mean charges of an element differed by 0.01 e in the median, and by about 0.3 e at most, in perchlorates, where our DFT code's match a calculation with all the electrons."}, "notes": ["A Bader charge is not an oxidation state: in a salt it's usually smaller, and in an alloy it also counts how the atoms share the space.", "Our own script averages the atoms' charges, and gives any maximum of the density on a bond between two like atoms of a non-metal or metalloid to those atoms.", "The remaining notes are on the crystal's structure and ground state.", "The gap in r²SCAN+rVV10 is typically 20 to 30% too narrow, by our tests."], "values": {"mean_charges_e": {"Ge": 1.78, "O": -1.25, "Se": -0.53}, "mean_basin_volumes_Å3": {"Ge": 11.6, "O": 17.6, "Se": 36.0}}, "structure": {"cell": {"a": 10.067, "b": 4.913, "c": 6.09, "beta": 118.37}, "sites": [["Ge", "4c", 0.1476, 0, 0.499], ["O", "4c", 0.1943, 0.3475, 0.4983], ["Se", "4c", 0.0964, 0.9234, 0.8353]], "relaxed_in": "r²SCAN+rVV10", "starting_structure": "a calculated one from the Alexandria database"}, "ground_state": {"method": "r²SCAN+rVV10", "program": "our DFT code", "energy_above_hull_meV_per_atom": 141, "magnetic_order": "none"}, "notes_on_the_results": {"notes": ["The remaining notes are on the crystal's structure and ground state.", "The crystal's relaxation began in space group P1 with 6 atoms in the primitive cell, and ended within 0.03 Å of the higher symmetry of space group C2.", "Another structure of this formula, one from Alexandria in space group P2_1/c, lies 37 meV per atom below the crystal."]}, "run_times": {"this_property": ["Our DFT code, r²SCAN+rVV10 single point with Bader charges (6 atoms, 294 k-points): 13 s on 16 vCPUs (AMD EPYC)."]}}